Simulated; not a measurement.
{"formula": "KNaEuNbO5", "space_group": "P4/nmm", "property": "infrared spectrum", "method": {"name": "r²SCAN, from the harmonic vibrations at Γ and the Born charges, with those charges from Berry phases, and with the electronic permittivity in HSE06", "program": "dft", "known_error": "In our tests of r²SCAN on 200 measured infrared and Raman lines of 41 crystals, half of the frequencies were within 1.6% and nine in ten within 7%, soft ones worst, but no intensity was compared with a measurement; none of those tests was on a magnet."}, "notes": ["In our tests HSE06's electronic permittivity was 5% below the measured one in MnO, but 20 and 51% above it in two compounds of Eu.", "By symmetry, the optical modes are 5A1g + 3B1g + 2B2g + 8Eg, seen in Raman spectra alone; 6A2u + 7Eu, seen in infrared spectra alone; and A1u + A2g + 2B1u + B2u, seen in neither.", "Only a few kinds of bond are examined in naming a mode's motion, so it may also stretch others.", "The lines are at their harmonic, transverse frequencies. Stability away from Γ wasn't calculated. Intensities are areas, averaged over directions and for a mole of the formula as it's written. A relative one has the largest as 100, and is null where symmetry forbids the line. Brackets give the direction of the field that is absorbed. Only the main shares of the kinetic energy are given.", "The remaining notes are on the crystal's structure and ground state.", "r²SCAN puts Eu's filled 4f levels too high, which narrows the gap of a compound of divalent Eu or closes it, and its volume can be 5% too small. It also binds trivalent Eu too weakly, by about 0.6 eV for each Eu atom beyond its usual error, in our test against measurement.", "Beside the open 4f shell of trivalent Ce, Eu or Yb, the gap in r²SCAN usually opens at the 4f levels, and was 4 to 8 times too narrow in our tests on five oxides.", "r²SCAN can choose the wrong magnetic order, or give one to a crystal that really has none."], "caution": "Some of these results are doubtful; see the notes after them.", "values": {"infrared_active_lines": 13, "strongest_line_cm-1": 348, "its_intensity_km_per_mol": 1740, "total_intensity_km_per_mol": 6056, "highest_polar_longitudinal_frequency_cm-1": 849, "lines": [{"frequency_cm-1": 68, "symmetry": "B1g", "relative_intensity": null, "raman_active": true, "kinetic_energy": "K 94%"}, {"frequency_cm-1": 80, "symmetry": "A2u (∥ c)", "relative_intensity": 6, "raman_active": false, "kinetic_energy": "K 87%"}, {"frequency_cm-1": 97, "symmetry": "Eg", "relative_intensity": null, "raman_active": true, "kinetic_energy": "Nb 41%, Eu 24%, K 20%"}, {"frequency_cm-1": 105, "symmetry": "Eu (⊥ c)", "relative_intensity": 0, "raman_active": false, "kinetic_energy": "K 72%, Eu 20%"}, {"frequency_cm-1": 122, "symmetry": "B1g", "relative_intensity": null, "raman_active": true, "kinetic_energy": "Eu 94%"}, {"frequency_cm-1": 130, "symmetry": "Eg", "relative_intensity": null, "raman_active": true, "kinetic_energy": "K 69%"}, {"frequency_cm-1": 140, "symmetry": "Eg", "relative_intensity": null, "raman_active": true, "kinetic_energy": "Eu 64%, O 16%"}, {"frequency_cm-1": 150, "symmetry": "A2g", "relative_intensity": null, "raman_active": false, "kinetic_energy": "O 100%", "motion": "turns NbO₅ groups"}, {"frequency_cm-1": 155, "symmetry": "Eu (⊥ c)", "relative_intensity": 38, "raman_active": false, "kinetic_energy": "O 66%, K 15%"}, {"frequency_cm-1": 173, "symmetry": "B1u", "relative_intensity": null, "raman_active": false, "kinetic_energy": "O 100%", "motion": "bends NbO₅ groups"}, {"frequency_cm-1": 176, "symmetry": "Eu (⊥ c)", "relative_intensity": 0, "raman_active": false, "kinetic_energy": "O 37%, Eu 29%, Nb 17%"}, {"frequency_cm-1": 185, "symmetry": "A1g", "relative_intensity": null, "raman_active": true, "kinetic_energy": "Nb 64%, Na 18%, O 17%", "motion": "shifts NbO₅ groups"}, {"frequency_cm-1": 196, "symmetry": "A2u (∥ c)", "relative_intensity": 3, "raman_active": false, "kinetic_energy": "Eu 54%, Nb 28%"}, {"frequency_cm-1": 199, "symmetry": "Eg", "relative_intensity": null, "raman_active": true, "kinetic_energy": "O 77%", "motion": "turns NbO₅ groups"}, {"frequency_cm-1": 203, "symmetry": "A1u", "relative_intensity": null, "raman_active": false, "kinetic_energy": "O 100%", "motion": "turns NbO₅ groups"}, {"frequency_cm-1": 237, "symmetry": "A1g", "relative_intensity": null, "raman_active": true, "kinetic_energy": "Na 78%"}, {"frequency_cm-1": 244, "symmetry": "A2u (∥ c)", "relative_intensity": 6, "raman_active": false, "kinetic_energy": "Na 86%"}, {"frequency_cm-1": 265, "symmetry": "Eu (⊥ c)", "relative_intensity": 15, "raman_active": false, "kinetic_energy": "Na 69%, O 19%"}, {"frequency_cm-1": 275, "symmetry": "Eu (⊥ c)", "relative_intensity": 16, "raman_active": false, "kinetic_energy": "O 89%", "motion": "bends NbO₅ groups"}, {"frequency_cm-1": 277, "symmetry": "Eg", "relative_intensity": null, "raman_active": true, "kinetic_energy": "Na 62%, O 32%"}, {"frequency_cm-1": 278, "symmetry": "B2g", "relative_intensity": null, "raman_active": true, "kinetic_energy": "O 100%", "motion": "bends NbO₅ groups"}, {"frequency_cm-1": 348, "symmetry": "Eu (⊥ c)", "relative_intensity": 100, "raman_active": false, "kinetic_energy": "O 70%, Nb 29%", "motion": "bends NbO₅ groups"}, {"frequency_cm-1": 353, "symmetry": "Eg", "relative_intensity": null, "raman_active": true, "kinetic_energy": "O 95%", "motion": "bends NbO₅ groups"}, {"frequency_cm-1": 368, "symmetry": "Eg", "relative_intensity": null, "raman_active": true, "kinetic_energy": "O 69%, Nb 27%", "motion": "bends NbO₅ groups"}, {"frequency_cm-1": 397, "symmetry": "A2u (∥ c)", "relative_intensity": 17, "raman_active": false, "kinetic_energy": "O 76%, Nb 19%", "motion": "bends NbO₅ groups"}, {"frequency_cm-1": 435, "symmetry": "A1g", "relative_intensity": null, "raman_active": true, "kinetic_energy": "O 94%", "motion": "bends NbO₅ groups"}, {"frequency_cm-1": 471, "symmetry": "B1g", "relative_intensity": null, "raman_active": true, "kinetic_energy": "O 100%", "motion": "bends NbO₅ groups"}, {"frequency_cm-1": 510, "symmetry": "B1u", "relative_intensity": null, "raman_active": false, "kinetic_energy": "O 100%", "motion": "stretches Nb–O antisymmetrically"}, {"frequency_cm-1": 527, "symmetry": "B2g", "relative_intensity": null, "raman_active": true, "kinetic_energy": "O 100%", "motion": "stretches Nb–O antisymmetrically"}, {"frequency_cm-1": 532, "symmetry": "B2u", "relative_intensity": null, "raman_active": false, "kinetic_energy": "O 100%", "motion": "bends NbO₅ groups"}, {"frequency_cm-1": 584, "symmetry": "Eu (⊥ c)", "relative_intensity": 93, "raman_active": false, "kinetic_energy": "O 89%", "motion": "stretches Nb–O antisymmetrically"}, {"frequency_cm-1": 597, "symmetry": "Eg", "relative_intensity": null, "raman_active": true, "kinetic_energy": "O 86%", "motion": "stretches Nb–O antisymmetrically"}, {"frequency_cm-1": 722, "symmetry": "A2u (∥ c)", "relative_intensity": 34, "raman_active": false, "kinetic_energy": "O 88%", "motion": "stretches Nb–O"}, {"frequency_cm-1": 740, "symmetry": "A1g", "relative_intensity": null, "raman_active": true, "kinetic_energy": "O 89%", "motion": "stretches Nb–O"}, {"frequency_cm-1": 800, "symmetry": "A2u (∥ c)", "relative_intensity": 21, "raman_active": false, "kinetic_energy": "O 94%", "motion": "stretches Nb–O"}, {"frequency_cm-1": 803, "symmetry": "A1g", "relative_intensity": null, "raman_active": true, "kinetic_energy": "O 90%", "motion": "stretches Nb–O"}]}, "structure": {"origin_choice": 2, "cell": {"a": 5.676, "c": 8.217}, "sites": [["K", "2a", 0.75, 0.25, 0], ["Na", "2c", 0.25, 0.25, 0.2422], ["Eu", "2b", 0.75, 0.25, 0.5], ["Nb", "2c", 0.25, 0.25, 0.741], ["O", "2c", 0.25, 0.25, 0.9652], ["O", "8j", 0.0184, 0.0184, 0.6691]], "relaxed_in": "r²SCAN", "starting_structure": "a calculated one from the Materials Project"}, "ground_state": {"method": "r²SCAN", "program": "dft", "energy_above_hull_meV_per_atom": 0, "magnetic_order": "antiferromagnetic"}, "notes_on_the_results": {"notes": ["The second strongest line, at 584 cm⁻¹, is 93% as strong as the strongest, so a small error could make them change places.", "The Born charges, as means over directions and each element's atoms, are 1.24 for K, 1.18 for Na, 3.38 for Eu, 4.70 for Nb and −2.10 for O. A line's dipole needn't follow from the mean Born charges, since their principal values run from 3.63 to 5.23 for Nb and from −3.41 to −1.07 for O.", "The remaining notes are on the crystal's structure and ground state.", "Its Eu has a moment of about 6 μB, which marks it as trivalent, or nearly so. The real trivalent ion has no moment in its ground state, since its orbital moment, which is left out here, cancels its spin. r²SCAN also puts its one empty majority-spin 4f level at or just above the Fermi level, which closes any real gap or makes it far too narrow."]}, "run_times": {"this_property": ["r²SCAN finite-difference Γ-point phonons with their ground state (18 atoms, 96 k-points, spin-polarised): 6.1 min on 16 vCPUs (AMD EPYC).", "r²SCAN single point with Berry-phase polarisation, 18 runs (18 atoms, 245 k-points, spin-polarised): 18 to 84 s each on 16 vCPUs (AMD EPYC), summing to 13 min.", "HSE06 single point (18 atoms, 36 k-points, spin-polarised): 45 s on 16 vCPUs (AMD EPYC).", "HSE06 DFPT permittivity and Born charges with their ground state (18 atoms, 36 k-points, further k-points of its own for the field's response, spin-polarised): 3.0 min on 32 vCPUs (AMD EPYC).", "Together these used 7.0 vCPU-hours."]}}